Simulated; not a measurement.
{"material": "amorphous SiO₂/largely crystalline HfO₂ with an oxide layer of 50% Ce and 50% Y", "family": "dipole layers between amorphous silica and largely crystalline hafnia", "design": {"dopant": "Y", "codopant": "Ce", "share": 50}, "added_cations_1e14_per_cm2": {"Ce": 3.63, "Y": 3.63}, "method": "Learned potentials made this structure. NEP89 quenched the two films, and PET-MAD relaxed them, and then, with every mass set to 25 u, melted the middle of the stack at 5000 K, held it at 3200 K for 4.5 ps, cooled it to 1400 K in 9 ps and then to 100 K, and relaxed it. r²SCAN at 500 eV (PAW, Γ point, dipole correction) then relaxed it for up to 12 steps, towards 0.12 eV/Å. Atoms tagged 0 stayed where the potentials put them, and those tagged 2 moved as one body. The undoped stacks' and crystalline oxides' values were calculated beforehand in the DFT code, with the same PAW files. A threshold shift is the vacuum step of a blank, which is the same stack with a layer of HfO₂, less this stack's.", "check_against_measurements": "This method missed its check: for six elements, differences between mean shifts were 0.32 V off, where 0.25 was allowed and predicting no change gives 0.44. That supports a large change's direction, and not its size. The other quantities are unchecked. No measured shift was compared for Ce. Measured with Y alone, in other stacks: −0.14 V for 0.1 nm of its oxide, and −0.22 V for 0.7 nm (Zheng et al., IEEE Transactions on Electron Devices, 2022).", "limits": "There is no silicon channel, gate metal or fixed charge, and the layer was put at the interface by hand. The potentials have no explicit long-range electrostatics. PET-MAD's energies favour large dipoles more than r²SCAN's do, so it probably exaggerates differences between layers. The slab's free faces can set its gap. The melt's height is fixed by an assumed volume for each oxide, which the added thickness mostly repeats.", "note": "This is one small glass. Its step scatters from glass to glass by 0.6 to 1.2 V, depending on the layer, so only the mean of many is a prediction. A state's shares are as the DFT code divides it among the atoms, and another division would give other shares.", "zero_of_the_shifts": "The blank only adds HfO₂ to HfO₂, which should shift nothing, yet its vacuum step lies 0.26 ± 0.05 V from that of the stack with no layer, for an unknown cause. So the zero of these shifts is unsure by about that much, and those from the blank were mostly more negative than the measured ones.", "threshold_shift_of_all_cells_V": {"mean": -0.413, "standard_error": 0.062, "cells": 125, "mean_from_the_stack_with_no_layer": -0.145}, "r2SCAN": {"vacuum_step_hafnia_less_silica_eV": -1.111, "slab_gap_eV": 0.918, "highest_filled_state_shares": {"O": 0.94, "Si": 0.0, "Hf": 0.04, "Y": 0.01, "Ce": 0.01}, "lowest_empty_state_shares": {"O": 0.03, "Si": 0.0, "Hf": 0.0, "Y": 0.0, "Ce": 0.97}, "threshold_shift_V": -0.179, "largest_force_left_eV_per_angstrom": 0.286, "dopants": {"Ce": {"effective_coordination_number": 4.01, "oxygen_bond_angstrom": 2.19, "share_of_its_oxygens_on_Si": 0.5, "share_of_its_oxygens_on_Hf": 0.39}, "Y": {"effective_coordination_number": 5.1, "oxygen_bond_angstrom": 2.245, "share_of_its_oxygens_on_Si": 0.55, "share_of_its_oxygens_on_Hf": 0.4}}, "Si_O_Si_bridges": 40, "oxygens_on_one_Si": 16, "O_O_bonds": 0}, "structure_from_the_learned_potentials": {"cell_angstrom": [10.5, 10.5, 29.0], "elements": "O Si O Si O O O Si Si Si Si O O O O O O O Si O O O O O O O O Si Si O O O Si Si Si Si O O O O O Si O Si Si O O Si O O O Si Si Si O O Si O O O O O O O O O O Si Si O O Si O O O Hf Hf O O O O Hf Hf O O Hf O O O Hf Hf O Hf O O O O O O Hf Hf Hf O Hf Hf O O O O O O O O O Hf Hf Hf O O O O Hf Hf O O O Hf O O Hf O Hf Hf O Hf O O O O Hf O O O O O O O O O Y Ce O O Ce Y O O O O Ce Y O O Y Ce O", "tags": "0001110010001000011100110010001011000011000011100001111111001111101111101221112211222212211111211122221112111111111222212222221111212121221222221111111111111111111111", "positions_angstrom": [[5.39, 8.342, 5.678], [2.246, 3.444, 5.762], [2.34, 6.485, 7.746], [3.642, 8.429, 10.989], [7.026, 5.037, 10.754], [10.382, 0.933, 15.786], [1.194, 2.421, 5.044], [0.856, 8.887, 6.26], [7.52, 3.812, 9.786], [4.861, 2.137, 6.376], [2.404, 6.354, 6.117], [0.125, 1.775, 7.369], [9.811, 9.36, 10.262], [1.341, 10.381, 5.823], [5.27, 7.155, 7.993], [6.27, 3.005, 6.388], [5.158, 4.375, 8.236], [1.704, 1.938, 9.585], [2.856, 0.353, 12.891], [9.837, 5.622, 14.147], [3.773, 2.955, 5.469], [7.704, 4.504, 8.272], [8.75, 9.169, 18.324], [2.125, 4.265, 16.335], [3.962, 6.274, 5.748], [1.108, 8.76, 7.858], [2.571, 8.179, 9.826], [6.443, 4.4, 7.241], [5.823, 9.786, 6.291], [7.312, 9.922, 5.702], [7.694, 0.341, 10.312], [1.628, 7.661, 5.522], [3.235, 4.704, 15.236], [8.008, 1.558, 11.392], [0.986, 2.712, 8.349], [5.941, 8.342, 8.849], [6.418, 5.698, 6.249], [5.719, 9.681, 7.92], [8.626, 2.865, 10.523], [3.589, 7.202, 12.077], [4.353, 1.982, 7.927], [0.433, 1.247, 5.866], [5.031, 0.62, 5.818], [8.786, 10.09, 6.255], [2.546, 6.973, 13.357], [5.168, 8.296, 10.327], [6.396, 2.65, 9.516], [1.553, 7.498, 8.759], [9.752, 8.802, 5.992], [9.444, 0.815, 5.403], [1.853, 4.984, 5.426], [2.473, 2.707, 10.8], [0.529, 4.936, 10.217], [10.089, 6.273, 12.728], [3.798, 0.557, 14.169], [2.528, 1.792, 12.12], [7.869, 8.955, 15.416], [4.006, 3.036, 10.378], [0.121, 3.906, 8.996], [8.699, 10.322, 7.871], [7.503, 8.376, 9.298], [3.402, 8.388, 17.164], [4.066, 3.4, 14.752], [0.637, 6.447, 9.588], [3.472, 9.85, 11.718], [2.088, 3.343, 7.36], [1.829, 4.207, 10.903], [8.523, 9.754, 9.419], [4.907, 2.991, 9.054], [9.048, 1.01, 12.517], [6.68, 2.09, 12.121], [5.295, 6.881, 6.391], [0.605, 2.329, 18.312], [7.8, 0.55, 23.952], [7.472, 9.3, 22.138], [4.869, 5.902, 19.78], [7.398, 0.245, 18.361], [0.892, 7.483, 20.195], [10.241, 0.554, 23.901], [4.944, 9.306, 21.942], [8.198, 2.1, 18.075], [1.821, 4.064, 18.323], [1.11, 4.049, 22.427], [2.549, 4.048, 23.954], [4.991, 7.554, 23.9], [8.946, 5.8, 23.527], [8.516, 4.117, 16.365], [7.8, 4.049, 23.956], [2.223, 2.299, 22.139], [9.766, 2.26, 19.833], [7.524, 7.534, 18.65], [7.646, 10.383, 16.258], [7.44, 4.117, 18.049], [5.626, 3.308, 17.831], [2.55, 0.548, 23.953], [8.703, 4.0, 19.809], [6.218, 5.653, 13.392], [0.791, 0.617, 20.338], [7.472, 2.301, 22.14], [3.695, 5.799, 23.528], [3.696, 9.298, 23.527], [6.36, 4.051, 22.429], [3.149, 5.529, 18.794], [9.929, 5.754, 19.87], [10.078, 9.292, 19.843], [2.222, 9.3, 22.139], [8.643, 5.904, 18.239], [6.156, 7.531, 20.328], [0.813, 4.113, 20.256], [3.153, 2.66, 18.934], [6.22, 0.517, 20.256], [5.815, 4.069, 20.261], [6.08, 8.944, 18.19], [3.634, 7.746, 19.758], [5.029, 2.206, 19.49], [1.109, 0.55, 22.428], [8.946, 2.3, 23.529], [10.241, 4.055, 23.898], [10.195, 2.307, 21.943], [8.878, 7.524, 20.2], [7.801, 7.549, 23.953], [1.11, 7.55, 22.425], [8.946, 9.299, 23.528], [2.55, 7.548, 23.951], [10.194, 9.309, 21.942], [10.194, 5.808, 21.942], [4.86, 9.312, 19.807], [4.302, 5.769, 15.858], [5.465, 0.89, 17.929], [2.026, 7.428, 18.4], [2.222, 5.798, 22.139], [2.046, 0.82, 18.685], [6.36, 7.55, 22.427], [3.601, 0.339, 19.821], [6.359, 0.549, 22.427], [7.9, 7.612, 16.414], [7.473, 5.799, 22.141], [10.241, 7.555, 23.898], [0.635, 5.778, 18.171], [3.695, 2.299, 23.529], [4.945, 2.305, 21.945], [4.99, 4.054, 23.9], [4.991, 0.551, 23.9], [4.944, 5.808, 21.944], [1.003, 7.198, 12.765], [8.824, 0.491, 19.964], [2.668, 0.637, 16.774], [6.464, 8.631, 14.596], [3.014, 8.023, 14.49], [5.848, 3.463, 13.405], [4.995, 7.696, 15.996], [9.22, 9.07, 14.542], [1.166, 9.425, 18.447], [1.543, 9.562, 15.712], [9.697, 6.146, 16.218], [2.618, 5.442, 13.897], [6.099, 6.02, 18.197], [8.924, 7.364, 12.317], [1.436, 10.178, 13.372], [6.803, 6.817, 11.964], [4.669, 1.605, 15.982], [0.878, 7.709, 16.487], [6.658, 2.283, 15.035], [9.982, 9.545, 12.47], [8.732, 1.897, 15.504], [10.074, 5.185, 11.5]]}, "structure_after_r2SCAN": {"cell_angstrom": [10.5, 10.5, 29.0], "elements": "O Si O Si O O O Si Si Si Si O O O O O O O Si O O O O O O O O Si Si O O O Si Si Si Si O O O O O Si O Si Si O O Si O O O Si Si Si O O Si O O O O O O O O O O Si Si O O Si O O O Hf Hf O O O O Hf Hf O O Hf O O O Hf Hf O Hf O O O O O O Hf Hf Hf O Hf Hf O O O O O O O O O Hf Hf Hf O O O O Hf Hf O O O Hf O O Hf O Hf Hf O Hf O O O O Hf O O O O O O O O O Y Ce O O Ce Y O O O O Ce Y O O Y Ce O", "tags": "0001110010001000011100110010001011000011000011100001111111001111101111101221112211222212211111211122221112111111111222212222221111212121221222221111111111111111111111", "positions_angstrom": [[5.39, 8.342, 5.678], [2.246, 3.444, 5.762], [2.34, 6.485, 7.746], [3.641, 8.454, 10.892], [6.937, 4.822, 10.896], [10.049, 0.646, 15.402], [1.194, 2.421, 5.044], [0.856, 8.887, 6.26], [7.519, 3.766, 9.786], [4.861, 2.137, 6.376], [2.404, 6.354, 6.117], [0.125, 1.775, 7.369], [9.955, 9.24, 10.037], [1.341, 10.381, 5.823], [5.27, 7.155, 7.993], [6.27, 3.005, 6.388], [5.158, 4.375, 8.236], [1.732, 1.946, 9.565], [2.802, 0.331, 12.718], [9.293, 5.69, 13.736], [3.773, 2.955, 5.469], [7.704, 4.504, 8.272], [8.477, 8.921, 17.75], [1.792, 4.005, 15.84], [3.962, 6.274, 5.748], [1.108, 8.76, 7.858], [2.628, 8.219, 9.705], [6.443, 4.4, 7.241], [5.823, 9.786, 6.291], [7.312, 9.922, 5.702], [7.848, 0.164, 10.379], [1.628, 7.661, 5.522], [2.91, 4.624, 14.842], [8.052, 1.492, 11.33], [0.986, 2.712, 8.349], [5.941, 8.342, 8.849], [6.418, 5.698, 6.249], [5.719, 9.681, 7.92], [8.649, 2.772, 10.444], [3.432, 7.219, 11.937], [4.353, 1.982, 7.927], [0.433, 1.247, 5.866], [5.031, 0.62, 5.818], [8.786, 10.09, 6.255], [2.312, 6.99, 13.133], [5.195, 8.286, 10.33], [6.425, 2.583, 9.438], [1.553, 7.498, 8.759], [9.752, 8.802, 5.992], [9.444, 0.815, 5.403], [1.853, 4.984, 5.426], [2.492, 2.737, 10.762], [0.567, 4.938, 10.158], [9.869, 6.332, 12.416], [3.835, 0.487, 13.905], [2.47, 1.824, 12.072], [7.722, 8.711, 14.889], [4.074, 3.008, 10.412], [0.121, 3.906, 8.996], [8.699, 10.322, 7.871], [7.519, 8.327, 9.218], [3.256, 8.232, 16.923], [3.846, 3.438, 14.289], [0.662, 6.466, 9.609], [3.46, 9.909, 11.518], [2.088, 3.343, 7.36], [1.903, 4.259, 10.821], [8.582, 9.634, 9.341], [4.933, 2.977, 9.04], [9.084, 1.025, 12.514], [6.692, 1.914, 12.025], [5.295, 6.881, 6.391], [0.321, 2.081, 17.809], [7.496, 0.292, 23.401], [7.167, 9.042, 21.588], [4.579, 5.648, 19.242], [7.108, 0.008, 17.808], [0.593, 7.244, 19.651], [9.936, 0.297, 23.35], [4.639, 9.049, 21.391], [7.883, 1.864, 17.528], [1.51, 3.801, 17.833], [0.805, 3.792, 21.876], [2.244, 3.791, 23.403], [4.686, 7.297, 23.35], [8.641, 5.542, 22.976], [8.329, 3.879, 15.872], [7.495, 3.792, 23.405], [1.918, 2.042, 21.588], [9.462, 2.002, 19.3], [7.227, 7.302, 18.135], [7.326, 10.129, 15.647], [7.164, 3.862, 17.504], [5.326, 3.094, 17.333], [2.245, 0.291, 23.402], [8.399, 3.744, 19.269], [5.754, 5.623, 13.319], [0.474, 0.364, 19.802], [7.168, 2.044, 21.589], [3.39, 5.542, 22.977], [3.391, 9.041, 22.976], [6.055, 3.794, 21.878], [2.84, 5.271, 18.304], [9.607, 5.492, 19.353], [9.779, 9.051, 19.295], [1.917, 9.042, 21.588], [8.31, 5.661, 17.731], [5.867, 7.296, 19.771], [0.504, 3.85, 19.732], [2.902, 2.419, 18.366], [5.937, 0.236, 19.704], [5.538, 3.823, 19.729], [5.804, 8.717, 17.63], [3.34, 7.452, 19.348], [4.752, 1.95, 19.017], [0.804, 0.292, 21.877], [8.641, 2.043, 22.978], [9.936, 3.798, 23.347], [9.89, 2.05, 21.392], [8.589, 7.291, 19.662], [7.496, 7.292, 23.402], [0.805, 7.293, 21.874], [8.641, 9.042, 22.977], [2.245, 7.291, 23.4], [9.889, 9.052, 21.391], [9.889, 5.551, 21.391], [4.527, 9.046, 19.241], [3.813, 5.746, 15.624], [5.18, 0.658, 17.423], [1.759, 7.14, 17.944], [1.918, 5.541, 21.588], [1.774, 0.604, 18.217], [6.055, 7.292, 21.876], [3.329, 0.122, 19.345], [6.054, 0.292, 21.876], [7.554, 7.392, 15.884], [7.168, 5.542, 21.59], [9.936, 7.298, 23.347], [0.325, 5.497, 17.692], [3.39, 2.042, 22.978], [4.64, 2.048, 21.394], [4.685, 3.796, 23.349], [4.686, 0.294, 23.348], [4.639, 5.551, 21.393], [0.765, 7.268, 12.576], [8.517, 0.236, 19.402], [2.327, 0.429, 16.307], [6.546, 8.354, 13.763], [2.788, 8.013, 14.276], [5.603, 3.416, 12.935], [4.698, 7.606, 15.618], [9.208, 8.808, 14.25], [0.874, 9.208, 17.911], [0.999, 9.45, 15.407], [9.449, 5.919, 15.82], [2.256, 5.44, 13.582], [5.783, 5.822, 17.642], [8.78, 7.421, 11.858], [1.363, 10.144, 13.101], [6.667, 6.826, 12.078], [4.364, 1.662, 15.649], [0.692, 7.397, 16.079], [6.355, 2.29, 14.697], [9.946, 9.502, 12.177], [8.405, 1.727, 14.934], [10.028, 5.113, 11.357]]}, "run_times": ["melt and quench of 2 cells with the learned potential PET-MAD, 64 runs (166 atoms): 2,122 to 6,489 s each on 4 vCPUs (AMD EPYC, Intel Xeon).", "r²SCAN relaxation, 128 runs (166 atoms): 437 to 18,633 s each on 16 vCPUs (AMD EPYC, Intel Xeon).", "HSE06 single point, 4 runs (166 atoms): 492 to 839 s each on 16 vCPUs (AMD EPYC)."]}